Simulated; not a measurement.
{"formula": "MgFeP", "space_group": "P4/nmm", "property": "magnetic ground state among collinear orders", "method": {"name": "r²SCAN", "program": "dft", "known_error": "On metals of V to Ni other than oxides and halides in our tests, it told rightly whether a magnet has a net moment or is an antiferromagnet in 82 of 96, made strong magnets' net moments 14% too large on average, and gave moments to 13 of 22 that have no magnetic order. Its competing phases and elements may have used any of our builds. Put on one zero, their energies agreed within 0.13 meV per atom in nine of ten, but about one magnetic run in fifty ended in another state."}, "notes": ["The moments are spins alone, and a site's is that within a sphere whose radius is about 0.4 of its atom's shortest bond.", "r²SCAN puts the magnetic metals Cr, Fe and Co too low in energy beside many of their compounds, so one that has been made can seem unstable, most of all where that element is among its competing phases.", "Plain r²SCAN's moments in the antiferromagnetic metals that we tested were about right where the measured ones are large, but 1 to 2 μB too high where those are about 2 μB or less. Plain r²SCAN also gives moments, small or large, to many metals that have no magnetic order.", "In square sheets of Fe in tetrahedra, r²SCAN gives moments that are too large, and often a gap. Real crystals with such sheets are mostly metals, with smaller moments or, as in FeSe and LiFeAs, no magnetic order."], "caution": "Some of these results are doubtful; see the notes after them.", "structure": {"origin_choice": 2, "cell": {"a": 3.731, "c": 6.369}, "sites": [["Mg", "2c", 0.25, 0.25, 0.34], ["Fe", "2a", 0.75, 0.25, 0], ["P", "2c", 0.25, 0.25, 0.7498]], "relaxed_in": "r²SCAN", "starting_structure": "a calculated one from the Open Quantum Materials Database"}, "values": {"magnetic_order": "antiferromagnetic", "kind_of_order_is_decided_in_this_method": true, "net_moment_μB_per_formula_unit": 0.0, "site_moments_μB": {"Fe": [2.81, -2.81], "P": [0.08, -0.08]}, "list_of_orders": [{"order": "the ground state's order (spins opposed in none of the Fe–Fe pairs at 2.64 Å and all at 6.37 Å)", "energy_meV_per_magnetic_atom": -14.5}, {"order": "spins opposed in none of the Fe–Fe pairs at 2.64 Å and half at 6.37 Å", "energy_meV_per_magnetic_atom": -7.2}, {"order": "parallel spins", "energy_meV_per_magnetic_atom": 0}, {"order": "spins opposed in 1/4 of the Fe–Fe pairs at 2.64 Å and none at 6.37 Å", "energy_meV_per_magnetic_atom": 197}, {"order": "spins opposed in all of the Fe–Fe pairs at 2.64 Å and none at 6.37 Å", "energy_meV_per_magnetic_atom": 512}]}, "ground_state": {"method": "r²SCAN", "program": "dft", "energy_above_hull_meV_per_atom": 47}, "notes_on_the_results": {"notes": ["By their coarse meshes of k-points, the list's energies can be several meV off.", "Spins are parallel out to 5.90 Å, and opposed in all of the Fe–Fe pairs at 6.37 Å and in all at 6.89 Å. The spins form alternating (001) layers, 6.4 Å apart.", "This is the lowest state found from 16 collinear starts. The list's distances and energies, per Fe, are from rougher runs with fewer k-points, on the structure relaxed from parallel spins. With the full k-points, and relaxed only where that promised a gain, this state lies 16.1 meV per Fe below parallel spins. Relaxing this order promised next to no gain, so its structure is the one to which the parallel start relaxed. The list leaves out further states, from +295 up."]}}